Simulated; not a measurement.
{"material": "amorphous SiO₂/largely crystalline HfO₂ with an oxide layer of 75% La and 25% Li", "family": "dipole layers between amorphous silica and largely crystalline hafnia", "design": {"dopant": "La", "codopant": "Li", "share": 25}, "added_cations_1e14_per_cm2": {"La": 5.44, "Li": 1.81}, "method": "Learned potentials made this structure. NEP89 quenched the two films, and PET-MAD relaxed them, and then, with every mass set to 25 u, melted the middle of the stack at 5000 K, held it at 3200 K for 4.5 ps, cooled it to 1400 K in 9 ps and then to 100 K, and relaxed it. r²SCAN at 500 eV (PAW, Γ point, dipole correction) then relaxed it for up to 12 steps, towards 0.12 eV/Å. Atoms tagged 0 stayed where the potentials put them, and those tagged 2 moved as one body. The undoped stacks' and crystalline oxides' values were calculated beforehand in the DFT code, with the same PAW files. A threshold shift is the vacuum step of a blank, which is the same stack with a layer of HfO₂, less this stack's.", "check_against_measurements": "This method missed its check: for six elements, differences between mean shifts were 0.32 V off, where 0.25 was allowed and predicting no change gives 0.44. That supports a large change's direction, and not its size. The other quantities are unchecked. No measured shift was compared for Li.", "limits": "There is no silicon channel, gate metal or fixed charge, and the layer was put at the interface by hand. The potentials have no explicit long-range electrostatics. PET-MAD's energies favour large dipoles more than r²SCAN's do, so it probably exaggerates differences between layers. The slab's free faces can set its gap. The melt's height is fixed by an assumed volume for each oxide, which the added thickness mostly repeats.", "note": "This is one small glass. Its step scatters from glass to glass by 0.6 to 1.2 V, depending on the layer, so only the mean of many is a prediction. A state's shares are as the DFT code divides it among the atoms, and another division would give other shares.", "zero_of_the_shifts": "The blank only adds HfO₂ to HfO₂, which should shift nothing, yet its vacuum step lies 0.26 ± 0.05 V from that of the stack with no layer, for an unknown cause. So the zero of these shifts is unsure by about that much, and those from the blank were mostly more negative than the measured ones.", "threshold_shift_of_all_cells_V": {"mean": -0.738, "standard_error": 0.068, "cells": 127, "mean_from_the_stack_with_no_layer": -0.471}, "r2SCAN": {"vacuum_step_hafnia_less_silica_eV": -1.752, "slab_gap_eV": 3.816, "highest_filled_state_shares": {"O": 0.94, "Si": 0.02, "Hf": 0.0, "La": 0.03, "Li": 0.0}, "lowest_empty_state_shares": {"O": 0.4, "Si": 0.0, "Hf": 0.6, "La": 0.0, "Li": 0.0}, "threshold_shift_V": 0.05, "largest_force_left_eV_per_angstrom": 0.115, "dopants": {"La": {"effective_coordination_number": 4.7, "oxygen_bond_angstrom": 2.388, "share_of_its_oxygens_on_Si": 0.61, "share_of_its_oxygens_on_Hf": 0.43}, "Li": {"effective_coordination_number": 3.6, "oxygen_bond_angstrom": 2.003, "share_of_its_oxygens_on_Si": 0.86, "share_of_its_oxygens_on_Hf": 0.29}}, "Si_O_Si_bridges": 40, "oxygens_on_one_Si": 16, "O_O_bonds": 0}, "structure_from_the_learned_potentials": {"cell_angstrom": [10.5, 10.5, 29.0], "elements": "O O O O O Si Si Si Si O Si Si O O O O O O O O Si Si O O Si Si O O O O Si O O Si Si O O Si O O Si Si Si Si O Si O O O O O O Si Si O O O Si O O O O O Si O O O O O Si O O Hf O Hf Hf Hf Hf O O O O O O O O O O O Hf O O O O O O O O O O O O O O Hf Hf Hf O O O O O Hf Hf Hf O O O O O Hf Hf Hf Hf Hf Hf O Hf O Hf Hf O O O O O Hf Hf O O Hf O O O La O O La Li La La O La O O O O O Li O La O", "tags": "011010011110010011100101011000111100001111111011100001110000000000111001221111211121211221222121121212211212212121211212122122221122111121222112111111111111111111", "positions_angstrom": [[1.5, 6.109, 8.652], [9.808, 1.563, 12.158], [5.914, 7.778, 13.973], [9.453, 1.032, 5.325], [0.92, 10.202, 11.352], [4.208, 8.184, 6.33], [9.647, 2.476, 6.12], [9.184, 7.586, 16.065], [5.1, 6.69, 14.859], [3.388, 9.508, 10.456], [7.178, 4.078, 9.606], [3.072, 6.487, 8.519], [7.533, 4.379, 8.021], [7.895, 6.351, 12.031], [8.498, 3.562, 5.706], [2.8, 2.696, 7.644], [2.371, 1.767, 9.965], [10.278, 5.177, 12.369], [1.973, 7.811, 11.973], [9.347, 2.106, 7.683], [7.524, 4.675, 6.435], [9.161, 5.636, 11.3], [7.769, 8.031, 7.764], [4.637, 5.556, 12.215], [6.704, 9.218, 7.794], [0.304, 7.142, 8.992], [3.42, 4.198, 10.291], [3.265, 4.152, 5.56], [8.193, 6.123, 6.05], [9.105, 8.671, 5.524], [2.943, 2.837, 11.087], [6.693, 1.977, 12.815], [9.299, 0.505, 9.797], [5.919, 1.842, 11.432], [9.963, 10.041, 5.836], [0.976, 9.902, 5.317], [5.645, 8.907, 6.609], [2.952, 1.328, 8.509], [5.75, 0.209, 11.057], [4.367, 2.26, 11.641], [4.532, 5.344, 10.633], [1.85, 8.969, 10.872], [9.855, 0.212, 11.327], [7.291, 5.044, 15.952], [9.785, 6.62, 10.129], [2.338, 2.895, 6.088], [8.856, 9.556, 11.885], [3.812, 6.656, 9.959], [5.999, 5.136, 9.98], [3.351, 7.867, 7.683], [0.69, 3.065, 5.955], [9.98, 10.101, 7.459], [4.397, 5.188, 6.198], [4.768, 10.114, 9.873], [5.836, 9.048, 9.208], [4.637, 2.76, 16.366], [5.934, 4.643, 5.995], [2.359, 10.478, 5.932], [3.961, 5.355, 7.766], [3.424, 9.337, 5.51], [2.252, 0.192, 7.564], [2.692, 1.472, 5.337], [4.458, 0.77, 8.772], [8.807, 7.499, 6.657], [10.143, 7.243, 7.52], [4.354, 6.725, 5.583], [1.085, 8.457, 9.51], [8.509, 4.364, 10.479], [6.604, 2.62, 10.128], [9.003, 0.622, 8.24], [7.481, 0.161, 7.81], [5.129, 7.298, 16.392], [3.918, 5.044, 23.254], [5.068, 3.294, 23.679], [8.248, 8.575, 19.506], [5.374, 3.229, 18.236], [0.275, 6.671, 18.188], [5.369, 6.974, 18.411], [10.318, 3.303, 23.683], [6.886, 4.747, 17.557], [4.472, 5.131, 18.157], [1.457, 3.308, 20.054], [2.626, 3.301, 23.63], [7.956, 6.522, 15.965], [5.389, 5.045, 21.865], [1.846, 10.324, 19.972], [9.279, 3.347, 19.924], [5.388, 8.546, 21.863], [10.315, 10.302, 23.678], [2.64, 8.481, 19.563], [7.873, 10.301, 23.628], [7.915, 8.55, 21.671], [5.389, 1.548, 21.86], [0.131, 6.875, 16.004], [2.624, 10.298, 23.626], [6.743, 10.359, 19.984], [4.216, 8.87, 18.315], [2.668, 1.553, 21.67], [1.584, 5.034, 18.075], [2.666, 8.552, 21.666], [1.975, 3.296, 12.264], [5.065, 10.297, 23.675], [5.063, 6.795, 23.678], [9.507, 1.91, 17.882], [8.119, 5.027, 19.509], [1.254, 10.303, 22.152], [2.707, 1.653, 19.598], [7.917, 5.049, 21.673], [10.314, 6.799, 23.679], [1.45, 6.812, 19.995], [7.872, 6.803, 23.629], [8.764, 8.911, 15.286], [6.507, 3.297, 22.153], [8.205, 1.55, 19.484], [1.257, 3.303, 22.155], [9.236, 10.28, 19.315], [6.721, 6.619, 19.91], [7.918, 1.552, 21.672], [1.554, 3.204, 15.137], [7.875, 3.3, 23.63], [2.949, 5.08, 19.559], [3.916, 8.546, 23.251], [9.166, 8.55, 23.256], [0.17, 3.422, 18.427], [6.503, 6.797, 22.154], [9.17, 5.049, 23.257], [2.622, 6.802, 23.622], [3.921, 1.547, 23.254], [3.954, 6.888, 19.846], [2.733, 2.091, 16.104], [6.505, 10.298, 22.153], [0.138, 8.552, 21.866], [4.262, 1.138, 18.49], [6.728, 3.367, 19.903], [6.802, 8.529, 18.104], [3.968, 3.298, 19.733], [9.17, 1.552, 23.258], [5.739, 10.328, 18.05], [0.14, 1.556, 21.867], [2.667, 5.047, 21.668], [1.252, 6.801, 22.15], [9.348, 8.166, 17.653], [8.058, 3.848, 15.24], [0.138, 5.051, 21.864], [10.201, 3.018, 13.687], [6.838, 1.616, 17.901], [9.122, 1.258, 15.151], [10.133, 0.046, 16.644], [6.723, 8.644, 15.6], [2.189, 5.742, 12.811], [6.922, 1.693, 15.102], [3.498, 6.694, 14.589], [7.047, 8.452, 12.005], [5.65, 10.243, 16.081], [1.668, 8.238, 17.815], [2.155, 0.232, 15.708], [1.721, 2.066, 17.83], [5.938, 5.273, 14.963], [6.43, 5.282, 12.896], [9.291, 6.786, 19.731], [3.116, 8.68, 16.009], [9.515, 5.008, 17.957]]}, "structure_after_r2SCAN": {"cell_angstrom": [10.5, 10.5, 29.0], "elements": "O O O O O Si Si Si Si O Si Si O O O O O O O O Si Si O O Si Si O O O O Si O O Si Si O O Si O O Si Si Si Si O Si O O O O O O Si Si O O O Si O O O O O Si O O O O O Si O O Hf O Hf Hf Hf Hf O O O O O O O O O O O Hf O O O O O O O O O O O O O O Hf Hf Hf O O O O O Hf Hf Hf O O O O O Hf Hf Hf Hf Hf Hf O Hf O Hf Hf O O O O O Hf Hf O O Hf O O O La O O La Li La La O La O O O O O Li O La O", "tags": "011010011110010011100101011000111100001111111011100001110000000000111001221111211121211221222121121212211212212121211212122122221122111121222112111111111111111111", "positions_angstrom": [[1.5, 6.109, 8.652], [9.848, 1.72, 11.941], [5.973, 8.338, 13.627], [9.453, 1.032, 5.325], [1.007, 10.325, 11.244], [4.208, 8.184, 6.33], [9.647, 2.476, 6.12], [9.261, 8.303, 15.722], [5.255, 7.26, 14.595], [3.465, 9.543, 10.49], [7.214, 4.186, 9.61], [3.072, 6.487, 8.519], [7.533, 4.379, 8.021], [7.939, 6.428, 12.031], [8.498, 3.562, 5.706], [2.8, 2.696, 7.644], [2.394, 1.791, 9.956], [10.402, 5.383, 12.231], [1.966, 7.943, 11.979], [9.347, 2.106, 7.683], [7.524, 4.675, 6.435], [9.197, 5.773, 11.247], [7.769, 8.031, 7.764], [4.654, 5.546, 12.19], [6.704, 9.218, 7.794], [0.339, 7.197, 8.971], [3.703, 4.103, 10.133], [3.265, 4.152, 5.56], [8.193, 6.123, 6.05], [9.105, 8.671, 5.524], [3.052, 2.883, 10.994], [6.774, 2.208, 12.714], [9.232, 0.406, 9.792], [5.95, 1.935, 11.384], [9.963, 10.041, 5.836], [0.976, 9.902, 5.317], [5.645, 8.907, 6.609], [2.952, 1.328, 8.509], [5.862, 0.302, 10.994], [4.375, 2.208, 11.676], [4.598, 5.373, 10.6], [1.899, 9.043, 10.838], [9.936, 0.283, 11.288], [7.479, 5.645, 15.632], [9.718, 6.811, 10.075], [2.338, 2.895, 6.088], [9.064, 9.634, 12.017], [3.776, 6.646, 9.976], [6.099, 5.32, 9.98], [3.351, 7.867, 7.683], [0.69, 3.065, 5.955], [9.98, 10.101, 7.459], [4.397, 5.188, 6.198], [4.817, 10.158, 9.884], [5.863, 9.059, 9.224], [4.855, 3.43, 16.073], [5.934, 4.643, 5.995], [2.359, 10.478, 5.932], [3.961, 5.355, 7.766], [3.424, 9.337, 5.51], [2.252, 0.192, 7.564], [2.692, 1.472, 5.337], [4.458, 0.77, 8.772], [8.807, 7.499, 6.657], [10.143, 7.243, 7.52], [4.354, 6.725, 5.583], [1.169, 8.491, 9.47], [8.569, 4.464, 10.455], [6.572, 2.751, 10.088], [9.003, 0.622, 8.24], [7.481, 0.161, 7.81], [5.38, 7.971, 16.075], [4.081, 5.764, 22.882], [5.231, 4.013, 23.307], [8.409, 9.232, 19.164], [5.554, 3.926, 17.92], [0.453, 7.378, 17.779], [5.533, 7.683, 18.09], [10.481, 4.023, 23.311], [7.092, 5.424, 17.253], [4.666, 5.833, 17.829], [1.611, 4.03, 19.68], [2.789, 4.021, 23.258], [8.15, 7.124, 15.573], [5.551, 5.765, 21.493], [1.994, 11.05, 19.589], [9.452, 4.069, 19.548], [5.55, 9.266, 21.491], [10.477, 11.022, 23.306], [2.778, 9.202, 19.171], [8.036, 11.02, 23.256], [8.078, 9.27, 21.299], [5.552, 2.268, 21.488], [0.25, 7.672, 15.639], [2.786, 11.018, 23.254], [6.914, 11.072, 19.641], [4.383, 9.576, 17.978], [2.83, 2.273, 21.299], [1.77, 5.751, 17.686], [2.828, 9.272, 21.294], [2.072, 3.462, 12.096], [5.228, 11.017, 23.304], [5.226, 7.515, 23.306], [9.755, 2.541, 17.605], [8.307, 5.729, 19.137], [1.416, 11.023, 21.781], [2.867, 2.378, 19.227], [8.079, 5.769, 21.301], [10.477, 7.519, 23.307], [1.6, 7.543, 19.603], [8.034, 7.523, 23.257], [8.731, 9.658, 15.086], [6.67, 4.017, 21.781], [8.396, 2.235, 19.133], [1.42, 4.023, 21.783], [9.408, 10.937, 19.004], [6.9, 7.34, 19.571], [8.081, 2.272, 21.3], [1.899, 4.092, 14.759], [8.038, 4.02, 23.258], [3.113, 5.798, 19.184], [4.079, 9.266, 22.879], [9.329, 9.27, 22.884], [0.345, 4.129, 18.047], [6.666, 7.517, 21.782], [9.332, 5.769, 22.885], [2.785, 7.522, 23.25], [4.084, 2.266, 22.882], [4.093, 7.605, 19.491], [2.972, 2.853, 15.713], [6.667, 11.018, 21.781], [0.3, 9.272, 21.494], [4.474, 1.841, 18.242], [6.904, 4.044, 19.561], [6.958, 9.228, 17.778], [4.12, 4.019, 19.385], [9.333, 2.272, 22.886], [5.898, 11.012, 17.748], [0.302, 2.276, 21.495], [2.83, 5.767, 21.297], [1.414, 7.521, 21.778], [9.467, 8.824, 17.334], [8.167, 4.38, 14.96], [0.3, 5.771, 21.492], [10.49, 3.245, 13.327], [7.046, 2.266, 17.541], [9.579, 1.836, 14.983], [10.503, 0.6, 16.508], [6.799, 9.291, 15.259], [2.313, 5.943, 12.942], [7.316, 2.12, 14.914], [3.65, 7.26, 14.426], [7.248, 8.568, 11.682], [5.686, 10.863, 15.777], [1.823, 9.014, 17.408], [2.37, 0.986, 15.354], [1.942, 2.814, 17.432], [6.088, 5.856, 14.714], [6.486, 5.375, 12.814], [9.478, 7.458, 19.38], [3.443, 9.471, 15.578], [9.698, 5.711, 17.57]]}, "run_times": ["melt and quench of 2 cells with the learned potential PET-MAD, 64 runs (162 atoms): 2,010 to 5,324 s each on 4 vCPUs (AMD EPYC, Intel Xeon).", "r²SCAN relaxation, 127 runs (162 atoms): 122 to 1,111 s each on 16 vCPUs (AMD EPYC, Intel Xeon).", "HSE06 single point, 4 runs (162 atoms): 418 to 564 s each on 16 vCPUs (AMD EPYC)."]}